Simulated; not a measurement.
{"formula": "SiC", "space_group": "P3m1", "property": "point defect", "of": {"defect": "C on Si's site", "site": ["Si", "1c", "2/3", "1/3", 0.9001]}, "method": {"name": "r²SCAN supercell at one k-point, searched from several starting structures in PBEsol, corrected for its size, and set against HSE06's band edges", "program": "VASP 6.6.1, with our DFT code for the band edges and the permittivity, and pydefect 0.10.1 for the correction", "known_error": "This sort of defect wasn't checked systematically, but donors' levels deeper than 0.1 eV were 0.4 eV from measured ones on average, and anion vacancies' 0.6 eV; formation energies were 0.5 eV off for Schottky and Frenkel pairs, nearly all in halides, and a like calculation of neutral oxygen vacancies was 0.8 eV off."}, "notes": ["An electron that might trap itself beside it wasn't sought. Only the nearest neighbours are listed, so longer bonds may be left out. HSE06 often makes so wide a gap too narrow, by a few tenths of an eV or, in the widest, by over 2 eV, so levels may lie further from one edge or both than is given, and one just inside the true gap may be missed. The edges' error also passes into the formation energies of charged states, and of those with a shallow or localised carrier.", "The remaining notes are on the crystal's structure and ground state.", "The gap in r²SCAN is typically 20 to 30% too narrow, by our tests."], "caution": "The crystal's structure or ground state is in some doubt; see the notes after the results.", "values": {"host_band_gap_eV": 2.9, "stable_charges": [0], "transition_levels": [], "formation_energy_with_fermi_level_at_valence_band_top_eV": {"0": 3.35}, "formation_energy_with_fermi_level_in_mid_gap_eV": 3.35, "growth_for_these_energies": {"favours_the_defect": "most", "chemical_potentials_from_elements_at_0_K_eV": {"C": 0.0, "Si": -0.6}, "in_equilibrium_with": ["elemental C"]}, "opposite_growth": {"chemical_potentials_from_elements_at_0_K_eV": {"C": -0.6, "Si": 0.0}, "in_equilibrium_with": ["elemental Si"], "adds_to_formation_energy_eV": 1.2}}, "structure": {"cell": {"a": 3.078, "c": 25.182}, "sites": [["Si", "1a", 0, 0, 0], ["Si", "1a", 0, 0, 0.2001], ["Si", "1a", 0, 0, 0.4001], ["Si", "1a", 0, 0, 0.6002], ["Si", "1b", "1/3", "2/3", 0.1001], ["Si", "1b", "1/3", "2/3", 0.5002], ["Si", "1b", "1/3", "2/3", 0.8001], ["Si", "1c", "2/3", "1/3", 0.3001], ["Si", "1c", "2/3", "1/3", 0.7], ["Si", "1c", "2/3", "1/3", 0.9001], ["C", "1a", 0, 0, 0.075], ["C", "1a", 0, 0, 0.275], ["C", "1a", 0, 0, 0.4751], ["C", "1a", 0, 0, 0.6752], ["C", "1b", "1/3", "2/3", 0.1753], ["C", "1b", "1/3", "2/3", 0.5754], ["C", "1b", "1/3", "2/3", 0.8753], ["C", "1c", "2/3", "1/3", 0.3753], ["C", "1c", "2/3", "1/3", 0.775], ["C", "1c", "2/3", "1/3", 0.9751]], "relaxed_in": "r²SCAN", "starting_structure": "a measured one from the Crystallography Open Database"}, "ground_state": {"method": "r²SCAN", "program": "our DFT code", "energy_above_hull_meV_per_atom": 0, "magnetic_order": "none"}, "notes_on_the_results": {"notes": ["Charges from +2 to −2 were calculated, in a supercell of 180 atoms whose images lie 9.2 Å apart. There, at one mean-value k-point, away from Γ, VASP relaxed 17 defect structures with PBEsol, and then, with r²SCAN, the best at each charge that the defect held. A relaxation stops, often at its first step in the second functional, once it is predicted to gain under 4 meV more in the first or 8 meV in the second, and that gain is counted. One that runs out of steps may have up to 50 meV left. The size correction (after Kumagai and Oba) uses a static permittivity of 9.8 to 10.3 by axis. Of three sites it is on the one that is lowest at a charge of 0, by 0.02 and 0.04 eV in PBEsol. Its other charges were started only there, and on another site its levels may differ. Of the ten sites that Si has, only three were calculated.", "Aligned by the mean electrostatic potential, HSE06's valence-band top lies 0.49 eV below r²SCAN's, and its conduction-band bottom 0.03 eV above r²SCAN's, whose gap is 2.38 eV with the supercell's settings. Unless it is said below, a deep level stays put while those edges move, so its depth changes by that edge's shift.", "The defect is neutral at every Fermi level, with no level in the gap.", "At a charge of 0, it has 4 C at 1.68 Å, where Si had 4 C at 1.88 Å.", "The remaining notes are on the crystal's structure and ground state.", "Another structure of this formula is level with the crystal within the error of its estimate. The estimate rests on a stored DFT result in VASP's r²SCAN, shifted by a fit to the scale of our DFT code's r²SCAN. Only the shift depends on a structure that a learned potential relaxed."]}, "run_times": {"this_property": ["Our DFT code, r²SCAN single point (20 atoms, 64 k-points): 9 s on 4 vCPUs (AMD EPYC 7R13).", "Our DFT code, HSE06 single point (20 atoms, 64 k-points): 28 s on 16 vCPUs (AMD EPYC).", "Our DFT code, r²SCAN single point with band energies (20 atoms, 144 k-points, bands at 4 k-points): 10 s on 4 vCPUs (Intel Xeon 6975P-C).", "Our DFT code, r²SCAN DFPT Γ-point phonons, permittivity and Born charges with their ground state (20 atoms, 64 k-points, further k-points of its own for the field's response): 5 s on one H100 GPU.", "pydefect, finite-size charge corrections, 14 runs: 3 to 8 s each on 4 vCPUs, summing to 62 s.", "Its runs, timed or not, include those on the perfect crystal, and any on an element, but not those behind its hull of competing phases."]}}